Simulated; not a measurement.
{"formula": "SnTe5", "space_group": "C2/m", "property": "relaxed structure and formation energy", "method": {"name": "r²SCAN+rVV10", "program": "dft", "known_error": "On layered crystals in our tests, it missed measured formation enthalpies by 0.08 eV per atom and volumes by 1.9% on average. Its competing phases and elements may have used any of our builds. Put on one zero, their energies agreed within 0.13 meV per atom in nine of ten, but about one magnetic run in fifty ended in another state."}, "notes": ["The values with spin–orbit coupling rest on a further run, with no atom moved. All the others leave it out.", "The hull is built from a list of measured and predicted phases of these elements, in the same method. Most of those were relaxed by a learned potential and then loosely by DFT, which in a few left the potential's cell as it was.", "The states at the Fermi level are averaged over about 0.1 eV.", "A label such as Te1 counts that element's sites, in the structure's order.", "The formation energy is relative to grey Sn and trigonal Te."], "values": {"formation_energy_eV_per_atom": -0.038, "energy_above_hull_meV_per_atom": 60, "cohesive_energy_eV_per_atom": 2.7, "band_gap_eV": 0.0, "states_at_fermi_level_per_eV_per_atom": 0.21, "unenhanced_sommerfeld_coefficient_mJ_per_K2_per_mol_of_atoms": 0.48, "density_g_per_cm3": 6.33, "volume_Å3_per_atom": 33.09, "magnetic_order": "none", "formation_energy_with_spin_orbit_eV_per_atom": -0.033, "band_gap_with_spin_orbit_eV": 0.0, "states_at_fermi_level_with_spin_orbit_per_eV_per_atom": 0.23, "dimensions_of_bonding": 2, "is_polar": false, "nearest_neighbours_Å": {"Sn–Te": 2.97, "Te–Te": 3.01}, "neighbours": {"Sn": "6 Te at 2.97 Å [SnTe₆ octahedron, angles 86 to 94°]", "Te1": "6 Te (2 at 3.01 and 4 at 3.02 Å)", "Te2": "1 Sn at 2.97 Å and 2 Te at 3.02 Å", "Te3": "2 Sn at 2.97 Å and 1 Te at 3.01 Å"}, "lowest_mixture_of_other_formulas": [{"formula": "Te", "share_of_atoms": 0.611}, {"formula": "Sn3Te4", "space_group": "R-3m", "share_of_atoms": 0.389, "formation_energy_eV_per_atom": -0.252, "structure_is_from": "Alexandria"}], "energy_above_that_mixture_meV_per_atom": 60}, "structure": {"cell": {"a": 13.623, "b": 4.165, "c": 7.114, "beta": 100.37}, "sites": [["Sn", "2a", 0, 0, 0], ["Te", "2d", 0, 0.5, 0.5], ["Te", "4i", 0.1359, 0, 0.3772], ["Te", "4i", 0.3666, 0, 0.1132]], "relaxed_in": "r²SCAN+rVV10", "before_relaxation": {"source": "a calculated one from the Open Quantum Materials Database", "space_group": "P-1", "cell": {"a": 4.202, "b": 6.95, "c": 7.24, "alpha": 98.97, "beta": 90.63, "gamma": 106.06}, "sites": [["Sn", "1a", 0, 0, 0], ["Te", "1f", 0.5, 0, 0.5], ["Te", "2i", 0.127, 0.2805, 0.3743], ["Te", "2i", 0.3755, 0.724, 0.12]]}}, "notes_on_the_results": {"notes": ["DFT reaches this structure both by itself and after a learned potential has taken the relaxation's first steps. No distortion of lower symmetry was looked for, except any that an order of spins or orbitals brings, so the crystal may be unstable against one.", "The crystal's relaxation began in space group P-1 with 6 atoms in the primitive cell, and ended within 0.03 Å of the higher symmetry of space group C2/m.", "Through its 6 Te, Sn shares edges with 2 Sn.", "The strongest bonds, judged by their lengths, form layers, and the shortest contact between those is Te–Te at 3.88 Å.", "Another structure of this formula, one from Alexandria in space group P2/m, lies 17 meV per atom below the crystal. That structure has a formation energy of −0.055 eV per atom and 32.2 Å³ per atom, and is listed with 6 atoms in its primitive cell. On its own mesh of k-points, that structure's gap is zero in r²SCAN+rVV10.", "No moments survive from a start with parallel spins.", "It has no gap, as the valence and conduction bands overlap, by at least 0.59 eV.", "With spin–orbit coupling it has no gap, as the valence and conduction bands overlap by at least 0.58 eV. Without it there is none, as they overlap by at least 0.59 eV. The two overlaps come from different k-points, so a change in them needn't all be the coupling's."]}, "run_times": {"relaxation_and_ground_state": ["The learned potential PET-MAD, first guess at the structure, which DFT may not use (6 atoms): 9 s on 4 vCPUs (AMD EPYC).", "r²SCAN+rVV10 single point, 2 runs (6 atoms, spin-polarised): 11 s (48 k-points) and 16 s (54 k-points) on 4 vCPUs (AMD EPYC).", "r²SCAN+rVV10 single point, 2 runs (6 atoms, 180 k-points, light settings): 8 s and 9 s (spin-polarised) on 16 vCPUs (AMD EPYC).", "r²SCAN+rVV10 relaxation, 4 runs (6 atoms): from 7 s (84 k-points, 5 steps) to 35 s (432 k-points, 8 steps) on 16 vCPUs (AMD EPYC), summing to 71 s.", "r²SCAN+rVV10 single point with band energies, 3 runs (6 atoms, 240 k-points): from 6 s (bands at 30 k-points) to 16 s (bands at 516 k-points) on 16 vCPUs (AMD EPYC), summing to 31 s.", "r²SCAN+rVV10 single point with density of states (6 atoms, 96 k-points, 768-point k-mesh for the density of states): 9 s on 16 vCPUs (AMD EPYC).", "r²SCAN+rVV10+SOC single point with density of states (6 atoms, 96 k-points, 768-point k-mesh for the density of states): 43 s on 16 vCPUs (AMD EPYC).", "r²SCAN+rVV10+SOC single point with band energies (6 atoms, 96 k-points, bands at 15 k-points): 10 s on 16 vCPUs (AMD EPYC).", "Together these used 51 vCPU-minutes."]}}